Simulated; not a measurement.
{"formula": "TlNpF5", "space_group": "Immm", "property": "Bader charges", "method": {"name": "r²SCAN+U (U = 1 eV on Np), with Bader's analysis of the density", "program": "our DFT code", "known_error": "In our tests on over 100 crystals, our DFT code's and VASP's mean charges of an element differed by 0.01 e in the median, and by about 0.3 e at most, in perchlorates, where our DFT code's match a calculation with all the electrons."}, "notes": ["A Bader charge is not an oxidation state: in a salt it's usually smaller, and in an alloy it also counts how the atoms share the space.", "Our own script averages the atoms' charges, and gives any maximum of the density on a bond between two like atoms of a non-metal or metalloid to those atoms.", "The values leave out spin–orbit coupling.", "The remaining notes are on the crystal's structure and ground state.", "The ground state's moments on neptunium are the spins alone, without the orbital moments that spin–orbit coupling brings. The real moments on neptunium, and their order, may be quite different, or they may vanish.", "With spin–orbit coupling a gap in r²SCAN+U is usually too narrow, so it needn't be nearer the real one than the gap without.", "r²SCAN+U can choose the wrong magnetic order, or give one to a crystal that really has none."], "structure": {"cell": {"a": 4.545, "b": 7.777, "c": 9.645}, "sites": [["Tl", "2a", 0, 0, 0], ["Np", "2c", 0.5, 0.5, 0], ["F", "2d", 0.5, 0, 0.5], ["F", "4h", 0, 0.2763, 0.5], ["F", "4i", 0, 0, 0.2806]], "relaxed_in": "r²SCAN+U (U = 1 eV on Np)", "starting_structure": "a calculated one from the Alexandria database"}, "values": {"mean_charges_e": {"Tl": 0.93, "Np": 2.79, "F": -0.74}, "mean_basin_volumes_Å3": {"Tl": 32.5, "Np": 17.2, "F": 18.2}}, "ground_state": {"method": "r²SCAN+U", "program": "our DFT code", "energy_above_hull_meV_per_atom": 107, "magnetic_order": "antiferromagnetic"}, "notes_on_the_results": {"notes": ["The basins leave out 18% of the cell, where the density is under 0.001 electrons per bohr³.", "The remaining notes are on the crystal's structure and ground state.", "The crystal lies 107 meV per atom above another structure of this formula, one built by analogy with a form of TlThF₅, in space group P2_1/c."]}, "run_times": {"this_property": ["Our DFT code, r²SCAN+U single point with Bader charges (14 atoms, 128 k-points, spin-polarised): 12 s on 16 vCPUs (AMD EPYC)."]}}